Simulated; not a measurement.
{"formula": "Co2Ga9", "space_group": "P2_1/c", "property": "orbital make-up of the electronic states", "method": {"name": "r²SCAN, with Löwdin's projections of the states", "program": "our DFT code", "known_error": "In our tests on 61 crystals, our DFT code and VASP agreed within 0.05 eV on a centre and 1 point on a share nine times in ten, but another choice of orbitals often changes a share by 10 to 60% of itself, and typically moves a centre by 0.1 eV, or by 0.3 for an early metal's d and 0.7 for a metal's p."}, "notes": ["Our DFT code projects the states on free atoms' orbitals, made orthogonal by Löwdin's method, and our own script averages over energy, so counts and shares are approximate.", "A shell's centre is the mean energy of the middle 80% of its filled states, over all its element's atoms, and its marks are the means around their 10% and 90% points. Its count includes its share of the bonds, so a formally empty shell has one too.", "Energies are from the Fermi level, and states are counted down to −12 eV, or −17 for Ga 4s and Ga 4p. A shell may have gaps between its marks, so its centre is a mean and needn't be a level. Weight in a distant band can pull a mark far out, and the centre too.", "Densities of states are of both spins, and are converged to about 5%, except beside narrow peaks and in dips. Those at the Fermi level are averaged over about 0.1 eV, so beside a steep edge they take in its tail.", "The rest of the states lies in shells that aren't named, such as most elements' outer s, or in no orbital, as between the atoms. Most metals' empty p shells aren't projected on, so their neighbours' counts and shares take in part of that weight.", "The remaining notes are on the crystal's structure and ground state.", "r²SCAN puts the magnetic metals Cr, Fe and Co too low in energy beside many of their compounds, so one that has been made can seem unstable, most of all where that element is among its competing phases."], "values": {"filled_shells": {"Co 3d": {"electrons_per_atom": 8.0, "centre_eV": -2.02, "lower_mark_eV": -3.7, "upper_mark_eV": -1.0}, "Ga 4s": {"electrons_per_atom": 1.1, "centre_eV": -6.33, "lower_mark_eV": -10.7, "upper_mark_eV": -2.1}, "Ga 4p": {"electrons_per_atom": 2.0, "centre_eV": -4.44, "lower_mark_eV": -9.6, "upper_mark_eV": -1.0}}, "states_at_the_fermi_level_per_eV_per_atom": 0.23, "mean_states_per_eV_per_atom_in_ranges_from_the_fermi_level": {"−1.5 to 0 eV": 0.52, "−0.3 to 0 eV": 0.23, "0 to 0.3 eV": 0.24, "0 to 1.5 eV": 0.35}, "shares_at_the_fermi_level_percent": {"Ga 4p": 49, "Co 3d": 32, "Ga 4s": 16, "the rest": 3}, "states_at_the_fermi_level_per_eV_per_atom_of_its_element": {"Co 3d": 0.41, "Ga 4s": 0.044, "Ga 4p": 0.14}}, "structure": {"cell": {"a": 6.252, "b": 6.243, "c": 8.547, "beta": 92.44}, "sites": [["Co", "4e", 0.259, 0.1282, 0.8337], ["Ga", "2a", 0, 0, 0], ["Ga", "4e", 0.0897, 0.6981, 0.2195], ["Ga", "4e", 0.2263, 0.1257, 0.5508], ["Ga", "4e", 0.3895, 0.6869, 0.4969], ["Ga", "4e", 0.4007, 0.0121, 0.2743]], "relaxed_in": "r²SCAN", "starting_structure": "a guess, made by putting other elements into another crystal's structure, and relaxing or resizing it with learned potentials"}, "ground_state": {"method": "r²SCAN", "program": "our DFT code", "energy_above_hull_meV_per_atom": 29, "magnetic_order": "none"}, "notes_on_the_results": {"notes": ["Within 1.5 eV of the Fermi level the density of states, per eV and atom and averaged over about 0.1 eV, is highest (1.09) at −1.35 eV. It stays above half of that from −1.58 to −0.83 eV, which reaches beyond those 1.5 eV. Within 1.5 eV of the Fermi level it is lowest (0.22) at −0.10 eV."]}, "run_times": {"this_property": ["Our DFT code, r²SCAN single point with density of states (22 atoms, 144 k-points, 968-point k-mesh for the density of states): 1.8 min on 16 vCPUs (AMD EPYC)."]}}